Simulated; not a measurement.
{"formula": "ScAuSn", "space_group": "F-43m", "property": "point defect", "of": {"defect": "Sn vacancy"}, "method": {"name": "DD-RSH-CAM supercell at one k-point, with the atoms held where r²SCAN left them after a search in PBEsol, and corrected for its size", "program": "VASP 6.6.1, with our DFT code for the band gap and the permittivities, and pydefect 0.10.1 for the correction", "known_error": "Seven anion vacancies' levels were 0.2 eV from measured ones on average."}, "notes": ["The remaining notes are on the crystal's structure and ground state.", "In an intermetallic compound, boride, carbide or silicide of a transition metal, the gap in r²SCAN can be too wide as well as too narrow.", "With spin–orbit coupling a gap in r²SCAN is usually too narrow, so it needn't be nearer the real one than the gap without."], "caution": "Some of these results are doubtful; see the notes after them.", "structure": {"cell": {"a": 6.464}, "sites": [["Sc", "4a", 0, 0, 0], ["Au", "4c", 0.25, 0.25, 0.25], ["Sn", "4b", 0.5, 0.5, 0.5]], "relaxed_in": "r²SCAN", "starting_structure": "a measured one from the Crystallography Open Database"}, "values": {"host_band_gap_eV": 0.12, "stable_charges": [0], "transition_levels": []}, "ground_state": {"method": "r²SCAN", "program": "our DFT code", "energy_above_hull_meV_per_atom": 0, "magnetic_order": "none"}, "notes_on_the_results": {"notes": ["Charges from +4 to −4 were calculated, in a supercell of 48 atoms whose images lie 11.2 Å apart. There, at one mean-value k-point, away from Γ, VASP relaxed 20 defect structures with PBEsol, and then, with r²SCAN, the best at each charge that the defect held. A relaxation stops, often at its first step in the second functional, once it is predicted to gain under 4 meV more in the first or 8 meV in the second, and that gain is counted. One that runs out of steps may have up to 50 meV left. The size correction (after Kumagai and Oba) uses a static permittivity of 19.9.", "VASP then ran DD-RSH-CAM on six of the defect's structures and on the perfect cell, with the atoms held. Those are the states that were stable in r²SCAN or might become so, and the hybrid hasn't tested any other charge. The valence-band top is the perfect cell's highest level, moved by r²SCAN's step from its k-point to the true top, and the gap of 0.1 eV is DD-RSH-CAM's by our DFT code. These values leave out spin–orbit coupling, which narrows the ground state's gap by 0.14 eV. DD-RSH-CAM's share of exact exchange falls from 100% at short range to 6% at long range, which is the inverse of the crystal's electronic permittivity, and is half way between at 0.4 Å. Where a band edge is made of d levels whose shell isn't full, DD-RSH-CAM's gap can be far too wide: by 1 to 3 eV in the monoxides from MnO to NiO (Liu et al., 2020, J. Phys.: Condens. Matter 32, 015502). In our tests it is 0.7 eV too wide in TiO₂, whose shell is empty, and in LiCoO₂, whose cobalt has no moment, it is 6.5 eV where HSE06 gives 4.2.", "The defect is neutral at every Fermi level, with no level found in the gap. No positive state was found to be stable in the gap (though the crossing (+1/0) lies only 0.01 eV inside the valence band). No negative state was found to be stable in the gap (though the crossing (0/−1) lies only 0.12 eV inside the conduction band).", "Counting from the valence-band top, the study from r²SCAN's energies, in HSE06's gap of 0.3 eV, has (0/−1) at 0.10 eV. That puts (0/−1) 0.21 eV below HSE06's conduction-band bottom.", "At a charge of 0, its 4 nearest Au (at first 2.80 Å away) move by under 0.05 Å on average, and its 6 nearest Sc (at first 3.23 Å away) move about 0.05 Å inwards.", "Not every starting structure settled in the search for a distortion that traps a hole at a charge of −2, so a lower state at a charge of −1 may have been missed.", "In r²SCAN another spin lay about as low at a charge of 0. The hybrid wasn't run with that spin, so such a charge may be more stable than it seems here."]}, "run_times": {"this_property": ["Our DFT code, r²SCAN DFPT permittivity and Born charges with their ground state (3 atoms, 7×7×7 k-mesh, further k-points of its own for the field's response): 13 s on 4 vCPUs (AMD EPYC).", "Our DFT code, RPA@r²SCAN dielectric matrix at one q-point with its ground state (3 atoms, 2×2×2 k-mesh, 606 empty bands, 150 eV screening cutoff): 5 s on 4 vCPUs (AMD EPYC).", "Our DFT code, DD-RSH-CAM single point (3 atoms, 6×6×6 k-mesh): 14 s on 16 vCPUs (AMD EPYC).", "Our DFT code, DD-RSH-CAM's screened stand-in single point with band energies (3 atoms, 6×6×6 k-mesh, bands at 1 k-point): 19 s on 16 vCPUs (AMD EPYC).", "Our DFT code, r²SCAN single point (3 atoms, 5×5×5 k-mesh): 7 s on 4 vCPUs (AMD EPYC).", "Our DFT code, HSE06 single point with band energies (3 atoms, 6×6×6 k-mesh, bands at 1 k-point): 11 s on 16 vCPUs (AMD EPYC).", "Our DFT code, r²SCAN single point with band energies (3 atoms, 7×7×7 k-mesh, bands at 4 k-points): 8 s on 4 vCPUs (AMD EPYC).", "Our DFT code, r²SCAN DFPT Γ-point phonons, permittivity and Born charges with their ground state (3 atoms, 7×7×7 k-mesh, further k-points of its own for the field's response): 19 s on 4 vCPUs (AMD EPYC).", "pydefect, finite-size charge corrections, 30 runs: 2 to 3 s each on 4 vCPUs, summing to 64 s.", "Its runs, timed or not, include those on the perfect crystal, and the semilocal search for the defect's structures."]}}